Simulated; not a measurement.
{"formula": "As6O13", "space_group": "P2_1/m", "property": "refractive index and optical absorption", "method": {"name": "r²SCAN by independent particles, moved to HSE06's gap, without excitons, local fields, phonons or spin–orbit coupling", "program": "dft", "known_error": "In our tests on 54 crystals with direct gaps over 1.2 eV, it missed the refractive index measured below the gap by 3% on average, while Abbe numbers were about a quarter too high, and absorption near the edge was often only half the measured."}, "notes": ["The onsets share the error of HSE06's gap. In our tests on 150 semiconductors to which it gave 1 to 4 eV, HSE06 missed the measured gap by 0.3 eV on average, and was up to about 1 eV too narrow in ionic ones.", "The remaining notes are on the crystal's structure and ground state.", "The gap in r²SCAN is typically 20 to 30% too narrow, by our tests."], "values": {"refractive_index_at_long_wavelengths": 2.08, "electronic_permittivity": 4.34, "refractive_index_at_589_nm": 2.14, "refractive_index_at_589_nm_by_polarisation": {"at 17° from a": 2.1, "at 16° from c": 2.16, "along b": 2.16}, "birefringence_at_long_wavelengths": 0.053, "birefringence_at_589_nm": 0.058, "abbe_number": 27, "onset_of_direct_absorption_at_1_per_μm_eV": 3.83, "onset_above_band_gap_eV": 0.89, "onset_of_direct_absorption_at_10_per_μm_eV": 4.92, "direct_absorption_at_589_nm_per_μm": 0, "efficiency_of_an_ideal_solar_cell_0.5_μm_thick_by_direct_absorption_percent": 0.4}, "structure": {"cell": {"a": 6.753, "b": 6.787, "c": 9.42, "beta": 91.31}, "sites": [["As", "2a", 0, 0, 0], ["As", "2b", 0.5, 0, 0], ["As", "2c", 0, 0, 0.5], ["As", "2e", 0.2259, 0.25, 0.2766], ["As", "2e", 0.2496, 0.25, 0.7441], ["As", "2e", 0.734, 0.25, 0.7452], ["O", "2e", 0.0162, 0.25, 0.4195], ["O", "2e", 0.0439, 0.25, 0.1382], ["O", "2e", 0.4923, 0.25, 0.6767], ["O", "2e", 0.5069, 0.25, 0.0712], ["O", "2e", 0.9899, 0.25, 0.8321], ["O", "4f", 0.1877, 0.0509, 0.6278], ["O", "4f", 0.1959, 0.5523, 0.3731], ["O", "4f", 0.2883, 0.0562, 0.8815], ["O", "4f", 0.3058, 0.5516, 0.1276]], "relaxed_in": "r²SCAN", "starting_structure": "a guess, made by putting other elements into another crystal's structure, and relaxing or resizing it with learned potentials"}, "ground_state": {"method": "r²SCAN", "program": "dft", "energy_above_hull_meV_per_atom": 166, "magnetic_order": "none"}, "notes_on_the_results": {"notes": ["Every transition is moved up by 1.17 eV, which makes the least direct gap 3.04 eV, as in HSE06. The band gap in HSE06 is 2.94 eV, and without phonons nothing is absorbed between the two.", "The transition across r²SCAN's least direct gap, at Γ, is forbidden or nearly so: its Kane energy 2|p|²/m is under 0.01 eV. No transition at that point up to 3.0 eV higher has a mean Kane energy of 1 eV.", "Direct absorption that is under 1 per μm, but can still matter in a thick piece, begins at the least direct gap of 3.04 eV.", "Some polarisation reaches 1 per μm at 3.77 eV, and at 3.91 eV all of them do, a spread of 0.14 eV. The first polarisation lies at 16° from a and the last at 5° from c, 80° apart.", "Up to 10 eV, the mean ε₂, smoothed by 0.1 eV, has a peak of 5.4 at 6.7 eV.", "Sunlight (AM1.5G) offers 2.2 mA/cm² above the band gap of 2.94 eV, of which a film 500 nm thick on a mirror, with no reflection at its front, absorbs 0.2 by direct transitions. With only the radiative loss of a perfect absorber with that gap, a film's efficiency would be 0.4%."]}, "run_times": {"this_property": ["HSE06 single point with band energies (38 atoms, 24 k-points, bands at 5 k-points): 99 s on 16 vCPUs (Intel Xeon).", "r²SCAN single point with independent-particle optics (38 atoms, 36 k-points, 18-point k-mesh for the optics, 268 bands, k·p interpolation between the k-points): 46 s on 16 vCPUs (Intel Xeon).", "r²SCAN single point with independent-particle optics (38 atoms, 36 k-points, 1 k-point for the optics, 51 empty bands): 17 s on 16 vCPUs (Intel Xeon).", "Together these used 43 vCPU-minutes."]}}